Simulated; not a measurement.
{"formula": "BaSr2In6O12", "space_group": "P-6", "property": "lattice thermal conductivity", "of": {"temperature_K": 600}, "method": {"name": "the phonons' Boltzmann equation with three-phonon, four-phonon and isotope scattering, and wave-like tunnelling between branches, on forces from r²SCAN", "program": "The DFT code, phono3py 4.13 and FourPhonon 1.3, with our own scripts for the force constants", "known_error": "In our test of r²SCAN near 300 K on 7 crystals with such strongly damped phonons, it was typically a factor of 1.4 from the measured value, and mostly too low."}, "notes": ["The crystal is taken as perfectly ordered, and any mixing of its elements on one kind of site, as in a solid solution, would usually lower the conductivity, and greatly if their masses differ widely.", "The conductivity is a mean over directions, for the perfect lattice as it is at 0 K, whether or not that survives to this temperature.", "The force constants were fitted to the forces in 68 randomly displaced supercells, with Born charges found by perturbation theory with r²SCAN.", "The strongest bonds set the cubic forces' share, which says little of a loosely held atom.", "The carriers' medians are weighted by the heat that each mode carries, and that of the free path needn't be the product of the other two. These medians follow whichever modes still carry the heat, so more scattering can raise them.", "Branches are counted from the lowest at each wavevector.", "The phonons' mesh has 325 wavevectors, and a listed mode's share of the heat is that of all its equivalent wavevectors together. The modes nearest Γ also stand for the longer waves that the mesh misses, so their shares, and those of the lowest frequencies, depend on the mesh.", "Tunnelling between branches is in the conductivity, and is left out of the shares of the heat and of the medians.", "Wavevectors q are in the reciprocal axes of the conventional cell.", "The remaining notes are on the crystal's structure and ground state.", "The gap in r²SCAN is typically 20 to 30% too narrow, by our tests."], "caution": "Some of these results are doubtful; see the notes after them.", "structure": {"cell": {"a": 9.996, "c": 3.313}, "sites": [["Ba", "1a", 0, 0, 0], ["Sr", "1c", "1/3", "2/3", 0], ["Sr", "1f", "2/3", "1/3", 0.5], ["In", "3j", 0.0016, 0.3506, 0], ["In", "3k", 0.3494, 0.3487, 0.5], ["O", "3j", 0.115, 0.8035, 0], ["O", "3j", 0.5223, 0.3969, 0], ["O", "3k", 0.1215, 0.52, 0.5], ["O", "3k", 0.2873, 0.104, 0.5]], "relaxed_in": "r²SCAN", "starting_structure": "a calculated one from the Alexandria database"}, "values": {"conductivity_W_per_m_K": 2.6, "conductivity_by_axis_W_per_m_K": {"a": 2.0, "b": 2.0, "c": 3.9}, "isotopically_pure_conductivity_W_per_m_K": 2.6, "conductivity_in_100_nm_grains_W_per_m_K": 2.2, "conductivity_by_axis_within_one_100_nm_grain_W_per_m_K": {"a": 1.6, "b": 1.6, "c": 3.5}, "frequency_below_which_heat_is_carried_in_100_nm_grains_cm-1": {"50%": 76, "90%": 188}, "percent_of_heat_by_the_lowest_three_branches_in_100_nm_grains": 44, "lattice_thermal_diffusivity_mm2_per_s": 0.9, "isochoric_heat_capacity_MJ_per_m3_K": 2.88, "heat_carriers": {"median_free_path_nm": 13, "median_speed_km_per_s": 2.8, "median_lifetime_ps": 3.9, "percent_of_heat_capacity_that_carries_half_the_heat": 0.78}, "frequency_below_which_heat_is_carried_cm-1": {"50%": 57, "90%": 168}, "percent_of_heat_by_frequency_cm-1": {"0 to 25": 12, "25 to 50": 32, "50 to 75": 16, "75 to 100": 10, "100 to 125": 7, "125 to 150": 9, "150 to 175": 6, "175 to 200": 2, "200 to 225": 2, "over 225": 4}, "percent_of_heat_by_branch": {"1": 17, "2": 19, "3": 18, "4": 6, "5": 5, "6": 2, "7 to 63": 34}, "modes_that_carry_the_most_heat": [{"branch": 3, "at": "q = (1/5, 0, 0)", "equivalent_wavevectors": 6, "frequency_cm-1": 42, "speed_km_per_s": 5.3, "lifetime_ps": 15, "percent_of_heat": 10.1}, {"branch": 2, "at": "q = (1/5, 0, 1/13)", "equivalent_wavevectors": 12, "frequency_cm-1": 35, "speed_km_per_s": 3.1, "lifetime_ps": 15, "percent_of_heat": 6.2}, {"branch": 1, "at": "q = (1/5, 0, 0)", "equivalent_wavevectors": 6, "frequency_cm-1": 22, "speed_km_per_s": 2.8, "lifetime_ps": 32, "percent_of_heat": 6.0}, {"branch": 1, "at": "q = (1/5, 0, 1/13)", "equivalent_wavevectors": 12, "frequency_cm-1": 32, "speed_km_per_s": 2.8, "lifetime_ps": 13, "percent_of_heat": 4.2}, {"branch": 4, "at": "q = (1/5, 0, 1/13)", "equivalent_wavevectors": 12, "frequency_cm-1": 65, "speed_km_per_s": 4.7, "lifetime_ps": 3.9, "percent_of_heat": 3.6}, {"branch": 2, "at": "q = (1/5, 0, 0)", "equivalent_wavevectors": 6, "frequency_cm-1": 23, "speed_km_per_s": 2.8, "lifetime_ps": 17, "percent_of_heat": 3.1}, {"branch": 3, "at": "q = (0, 0, 1/13)", "equivalent_wavevectors": 2, "frequency_cm-1": 48, "speed_km_per_s": 5.8, "lifetime_ps": 10, "percent_of_heat": 3.1}, {"branch": 2, "at": "q = (1/5, 1/5, 1/13)", "equivalent_wavevectors": 12, "frequency_cm-1": 48, "speed_km_per_s": 2.9, "lifetime_ps": 6.4, "percent_of_heat": 1.9}], "heat_capacity_weighted_anharmonic_linewidth_percent_of_frequency": 5.5, "cubic_forces_at_classical_thermal_displacements_percent_of_harmonic": 24, "four_phonon_percent_of_heat_carrying_phonons_scattering": 11, "tunnelling_percent_of_conductivity": 24}, "ground_state": {"method": "r²SCAN", "program": "dft", "energy_above_hull_meV_per_atom": 18, "magnetic_order": "none"}, "notes_on_the_results": {"notes": ["The conductivity would be 10% higher without four-phonon scattering, and unchanged in the relaxation-time approximation.", "Our own correction for the longest sound waves, which phono3py's mesh samples poorly, gives 12% of the conductivity.", "The grains' walls are taken to scatter every phonon. The conductivity in grains includes 0.63 W/(m K) of tunnelling, which was calculated again with the walls' scattering added to the modes' widths. The values by axis within one grain include tunnelling.", "Tunnelling isn't calculated again for the mean values without four-phonon scattering and with one isotope of each element, but is held at 0.63 W/(m K).", "By the fitted force constants, the lowest optical mode at Γ is 42 cm⁻¹, moving the atoms mostly along c, with 88% of its kinetic energy on Ba; and the lowest mode of the waves that double the cell, at M, is 38 cm⁻¹, moving the atoms mostly along c, with 97% of its kinetic energy on Ba. Under 40 cm⁻¹ the fit can be off by tens of cm⁻¹, and can hide a weak instability. A mode can be low because its atoms are heavy, so these shares needn't show which atom is held most loosely.", "At 600 K its phonons are strongly damped. Heat then also shifts their frequencies, which is left out, and can change the value by a third or more.", "A separate calculation of its harmonic spectrum, by frozen waves, found no imaginary mode at its own wavevectors."]}, "run_times": {"this_property": ["Drawing of randomly displaced supercells: 3 s on 4 vCPUs (Intel Xeon).", "r²SCAN single point, 70 runs: from 7 s (84 atoms, 4 k-points) to 50 s (105 atoms, 2×2×2 k-mesh) on 16 vCPUs, summing to 15 min.", "r²SCAN single point, 2 runs (63 atoms, 4 k-points): 21 to 22 s each on 4 vCPUs (AMD EPYC).", "r²SCAN DFPT permittivity and Born charges with their ground state (21 atoms, 72 k-points, further k-points of its own for the field's response): 19 s on 16 vCPUs (AMD EPYC).", "phono3py and FourPhonon, phonon Boltzmann transport with three-phonon scattering and randomly sampled four-phonon processes, after a fit of force constants to given forces (21 atoms, 325 three-phonon q-points): 3.9 min on 16 vCPUs (AMD EPYC).", "Together these used 5.1 vCPU-hours."]}}